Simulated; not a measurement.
{"formula": "Mg3Zn4", "space_group": "P6_3/m", "property": "electric field gradients and quadrupole couplings", "method": {"name": "r²SCAN", "program": "dft", "known_error": "In our tests on 74 crystals, 83 quadrupole couplings of various elements lay typically 10% from the measured ones, and within 25% four times in five, though small ones can be far off."}, "notes": ["The gradients are for atoms at rest. Vzz is the tensor's principal value of largest size. A coupling is the size of eQVzz/h, for the isotope's tabulated quadrupole moment Q (Stone, IAEA, INDC(NDS)-0833, 2021). A site's number counts its element's sites in the structure's order."], "caution": "Some of these results are doubtful; see the notes after them.", "structure": {"cell": {"a": 7.771, "c": 4.534}, "sites": [["Mg", "6h", 0.4561, 0.0964, 0.25], ["Zn", "2c", "1/3", "2/3", 0.25], ["Zn", "6h", 0.0511, 0.8254, 0.25]], "relaxed_in": "r²SCAN", "starting_structure": "a calculated one from the Open Quantum Materials Database"}, "values": {"sites": {"Mg": {"Vzz_1e21_V_per_m2": 0.53, "asymmetry": 0.62, "isotope": "25Mg", "quadrupole_coupling_size_MHz": 2.57, "highest_NQR_line_MHz": 0.725}, "Zn1": {"Vzz_1e21_V_per_m2": -2.08, "asymmetry": 0.0, "Vzz_axis": "along c", "isotope": "67Zn", "quadrupole_coupling_size_MHz": 6.15, "highest_NQR_line_MHz": 1.84}, "Zn2": {"Vzz_1e21_V_per_m2": 1.08, "asymmetry": 0.05, "Vzz_axis": "at right angles to c", "isotope": "67Zn", "quadrupole_coupling_size_MHz": 3.2, "highest_NQR_line_MHz": 0.959}}}, "ground_state": {"method": "r²SCAN", "program": "dft", "energy_above_hull_meV_per_atom": 99, "magnetic_order": "none"}, "notes_on_the_results": {"notes": ["At Zn2, a coarser mesh of k-points changes the gradient by 5%.", "At Mg, a coarser mesh of k-points may change the gradient by up to a quarter, or by 0.04 × 10²¹ V/m² where it is small."]}, "run_times": {"this_property": ["r²SCAN single point with electric field gradients, 2 runs (14 atoms): 15 s (539 k-points) and 27 s (896 k-points) on 16 vCPUs (Intel Xeon)."]}}